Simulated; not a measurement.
{"property": "segregation of a dopant, solute or vacancy to a planar fault", "host": "Ir", "host_structure": "fcc", "fault": "intrinsic stacking fault on (1 1 1)", "guest": "Ca on a site of Ir", "series": ["Guests on sites of Ir at the intrinsic stacking fault on (1 1 1) in fcc Ir"], "definition": "A segregation energy is that of the cell with the guest at a site, less that with it at the reference, 12.2 Å from the fault's middle. A negative one means that the fault binds the guest.", "method": "r²SCAN, with plane waves and PAW, in a fixed periodic cell of 132 sites, in which the faults lie 24 Å apart and the guest 9.4 Å from its images. The learned potential PET-MAD, which knows no charge, relaxed 15 starts, with the guest or its neighbours pushed off each site. r²SCAN relaxed every atom, from each ideal site, keeping each start's symmetry. The plane waves faded out smoothly about a cutoff of 570 eV, with Gaussian smearing of 0.2 eV, and energies are taken to zero width. It was relaxed on 4×4×1 k-points, and its energy is on 7×7×2. The DFT code's search for lower electronic states ran on each final structure, on the coarser mesh, and included magnetic ones. PBEsol and RPBE repeated the main sites as single points on r²SCAN's structures, at 330 and 330 eV. The structures were scaled by 0.996 for PBEsol and 1.011 for RPBE, which brings the pure host to that functional's own volume. There is no spin–orbit coupling, and no vibration or temperature. Neighbours are listed out to 3.32 Å, or to 1.22 times the nearest one's distance if that is more.", "known_errors": "No segregation energy has been checked directly. The changes that they imply in an intrinsic fault's energy missed their check against four measured alloys of Cu and Ag, with 5 to 10% of solute: all fell, as measured, but the median error was 75% (8 mJ/m²), and the three of Cu fell too far. Wider or longer cells, or denser k-meshes, moved the energies of ten substitutional solutes in nonmagnetic elemental metals by 0.005 eV (5%) on average, and at most by 0.02. Larger cells weren't tried in compounds. A search with three times the starts and no symmetry changed one of 13 cases drawn at random, none of them an interstitial, by over 0.01 eV. That was Ni in TiN, by 0.06, which can leave its site in several directions. A metal's expansion is an estimate, corrected by the finer mesh's stress and a guessed stiffness, and can differ by 0.05 Å from its relaxed structure's.", "segregation_energy_on_the_site_nearest_the_fault's_middle_eV": {"r2SCAN": -0.451, "PBEsol": -0.406, "RPBE": -0.383}, "agreement": "The methods agree on the sign. They span 0.068, or 16% of their mean size.", "sites": [{"height_ang": -1.12, "segregation_energy_eV": {"r2SCAN": -0.451, "PBEsol": -0.406, "RPBE": -0.383}, "r2SCAN": {"without_the_guest": {"stacking": "hexagonal", "neighbours_ang": "9 Ir at 2.718, 3 Ir at 2.741", "bader_charge_e": -0.02}, "neighbours_ang": "3 Ir at 2.768, 6 Ir at 2.773, 3 Ir at 2.795", "move_off_the_site_ang": 0.05, "bader_charge_e": 1.2, "segregation_on_the_coarser_mesh_eV": -0.495}}, {"height_ang": -3.34, "segregation_energy_eV": {"r2SCAN": -0.181, "PBEsol": -0.143, "RPBE": -0.138}, "r2SCAN": {"without_the_guest": {"stacking": "cubic", "neighbours_ang": "6 Ir at 2.715, 6 Ir at 2.719", "bader_charge_e": 0.02}, "neighbours_ang": "6 Ir at 2.760, 3 Ir at 2.772, 3 Ir at 2.796", "move_off_the_site_ang": 0.03, "bader_charge_e": 1.2, "segregation_on_the_coarser_mesh_eV": -0.193}}, {"height_ang": -5.55, "segregation_energy_eV": {"r2SCAN": 0.071}, "r2SCAN": {"without_the_guest": {"stacking": "cubic", "neighbours_ang": "3 Ir at 2.713, 9 Ir at 2.720", "bader_charge_e": 0.0}, "neighbours_ang": "6 Ir at 2.763, 3 Ir at 2.778, 3 Ir at 2.785", "move_off_the_site_ang": 0.01, "bader_charge_e": 1.2, "segregation_on_the_coarser_mesh_eV": 0.048}}, {"height_ang": -10.0, "segregation_energy_eV": {"r2SCAN": -0.012}, "r2SCAN": {"without_the_guest": {"stacking": "cubic", "neighbours_ang": "12 Ir at 2.719", "bader_charge_e": 0.0}, "neighbours_ang": "6 Ir at 2.763, 6 Ir at 2.781", "move_off_the_site_ang": 0.0, "bader_charge_e": 1.2, "segregation_on_the_coarser_mesh_eV": -0.02}}, {"height_ang": -12.22, "role": "the reference", "stands_at_eV": 0.0, "r2SCAN": {"without_the_guest": {"stacking": "cubic", "neighbours_ang": "12 Ir at 2.719", "bader_charge_e": 0.0}, "neighbours_ang": "6 Ir at 2.763, 6 Ir at 2.781", "move_off_the_site_ang": 0.0, "bader_charge_e": 1.2}}], "change_in_the_fault's_energy_for_each_percent_of_those_sites_mJ_per_m2": {"about": "It's an estimate for dilute guests spread at random, with no segregation. One part sums the energies on the 6 atomic planes of Ir nearest the fault, and is uncertain by about 1.8, from the reference alone. The other is from the clean fault's energies in the DFT code under biaxial strains of ±2%, as each per cent changes the lattice by +0.136%, taken as alike along all axes.", "r2SCAN": -30.3, "its_parts": {"from_the_sites": -28.1, "from_the_lattice": -2.3}}, "relaxation_volume_at_the_reference_from_the_cell's_pressure_r2SCAN_ang3": 5.8, "clean_fault_r2SCAN": {"energy_mJ_per_m2": 437, "expansion_along_the_normal_ang": 0.01, "volume_for_each_site_ang3": 14.22}, "perfect_crystal_r2SCAN": {"space_group": "Fm-3m (225)", "unstrained_cell_to_which_the_indices_refer": {"a_ang": 3.845, "b_ang": 3.845, "c_ang": 3.845, "alpha": 90.0, "beta": 90.0, "gamma": 90.0}, "bulk_modulus_at_fixed_shape_and_sites_GPa": 377}, "structures_r2SCAN": {"about": "The atoms are those nearest the guest, in Å from it, with z along the fault's normal.", "cell_ang": [[8.157, -4.709, 0.0], [0.0, 9.419, 0.0], [0.0, 0.0, 24.431]], "at_a_height_of_-1.12_ang": ["Ca 0.000 0.000 0.000", "Ir 1.413 0.816 2.237", "Ir 0.000 -1.631 2.237", "Ir -1.413 0.816 2.237", "Ir 1.385 2.402 -0.047", "Ir 2.772 -0.001 -0.047", "Ir -1.387 -2.400 -0.047", "Ir 1.387 -2.400 -0.047", "Ir -2.772 -0.001 -0.047", "Ir -1.385 2.402 -0.047", "Ir 1.382 0.798 -2.295", "Ir 0.000 -1.596 -2.295", "Ir -1.382 0.798 -2.295", "Ir -2.698 -1.558 2.189", "Ir 2.698 -1.558 2.189", "Ir 0.000 3.115 2.189", "Ir -2.699 -1.558 -2.251", "Ir 2.699 -1.558 -2.251", "Ir 0.000 3.116 -2.251", "Ir 0.000 0.000 4.394", "Ir 1.368 -3.925 2.206", "Ir -2.715 3.147 2.206", "Ir -4.078 -2.355 -0.048", "Ir 0.000 4.709 -0.048", "Ir 4.078 -2.355 -0.048", "Ir 2.721 3.138 -2.273", "Ir 4.078 0.787 -2.273", "Ir -1.357 -3.925 -2.273", "Ir 1.357 -3.925 -2.273", "Ir -4.078 0.787 -2.273"], "at_the_reference": ["Ca 0.000 0.000 0.000", "Ir 1.382 2.393 0.000", "Ir 2.763 0.000 0.000", "Ir -1.382 -2.393 0.000", "Ir 1.382 -2.393 0.000", "Ir -2.763 0.000 0.000", "Ir -1.382 2.393 0.000", "Ir 1.387 0.801 -2.273", "Ir -1.387 -0.801 2.273", "Ir 1.387 -0.801 2.273", "Ir 0.000 -1.601 -2.273", "Ir 0.000 1.601 2.273", "Ir -1.387 0.801 -2.273", "Ir 2.703 1.560 2.209", "Ir -2.703 -1.560 -2.209", "Ir 0.000 -3.121 2.209", "Ir 2.703 -1.560 -2.209", "Ir -2.703 1.560 2.209", "Ir 0.000 3.121 -2.209", "Ir 4.078 2.355 0.000", "Ir 0.000 4.709 0.000", "Ir 4.078 -2.355 0.000", "Ir 2.721 -3.139 2.228", "Ir 1.358 -3.926 -2.228", "Ir -1.358 3.926 2.228", "Ir -2.721 3.139 -2.228", "Ir 1.361 0.786 4.450", "Ir -1.361 -0.786 -4.450", "Ir 0.000 -1.571 4.450", "Ir 1.361 -0.786 -4.450"]}, "run_times": ["r²SCAN relaxation of the perfect crystal, in the DFT code (1 atoms): 14 s on 8 vCPUs (AMD EPYC).", "r²SCAN relaxation of a fault, with single points of it and of the perfect crystal, in the DFT code, in which at least one calculation stopped for want of memory (11 atoms): 489 s on 16 vCPUs (AMD EPYC).", "a search of a guest's sites and forms on the learned potential PET-MAD (132 atoms): 71 s on 16 vCPUs (AMD EPYC).", "r²SCAN runs of the wide cell without a guest, in the DFT code, 2 runs (132 atoms): 133 to 470 s each on 16 vCPUs (AMD EPYC, Intel Xeon).", "r²SCAN relaxation and single point of a guest at one site, in the DFT code, 5 runs (132 atoms): 1,949 to 3,310 s each on 16 vCPUs (AMD EPYC, Intel Xeon).", "PBEsol search for the perfect crystal's volume, in the DFT code (1 atoms): 5 s on 8 vCPUs (AMD EPYC).", "PBEsol single points on r²SCAN's structures, in the DFT code, 3 runs (132 atoms): 322 to 901 s each on 16 vCPUs (AMD EPYC, Intel Xeon).", "RPBE search for the perfect crystal's volume, in the DFT code (1 atoms): 4 s on 8 vCPUs (AMD EPYC).", "RPBE single points on r²SCAN's structures, in the DFT code, 3 runs (132 atoms): 380 to 1,020 s each on 16 vCPUs (AMD EPYC)."]}